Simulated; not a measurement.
{"formula": "Sr2Ca(BO3)2", "space_group": "C2/m", "property": "surface energy and band edges", "of": {"face": "(2 0 -1)", "termination": "O, with B at 1.05 Å beneath it as cut"}, "method": {"name": "r²SCAN on a slab, with HSE06 for the band edges that are marked so", "program": "dft", "known_error": "In our tests on ten faces, ionisation energies were on average 0.4 eV off in HSE06 and 0.8 in r²SCAN, and up to 1.1 and 1.7 too low (MgO), and seven faces' affinities 0.3 and 0.4 eV off on average, and up to 0.9 and 1.2; the surface energy is untested."}, "notes": ["The band edges are the crystal's own, and leave out the face's states in the gap.", "The cut isn't flat, but goes round some atoms.", "The cut breaks 26.0 Sr–O (2.74 to 2.83 Å) and 6.5 Ca–O (2.31 Å) bonds per nm², for the two new faces together.", "The slab is bare and stoichiometric. A learned potential (PET-OMat) chose its cut and starting positions, from which r²SCAN relaxed it, with its middle held. A reconstruction may have been missed.", "The remaining notes are on the crystal's structure and ground state.", "The gap in r²SCAN is typically 20 to 30% too narrow, by our tests."], "caution": "Some of these results are doubtful; see the notes after them.", "structure": {"cell": {"a": 9.281, "b": 5.287, "c": 6.437, "beta": 119.08}, "sites": [["Sr", "4i", 0.2048, 0, 0.6831], ["Ca", "2a", 0, 0, 0], ["B", "4i", 0.4513, 0, 0.2524], ["O", "4i", 0.2827, 0, 0.1508], ["O", "8j", 0.0387, 0.2752, 0.2984]], "relaxed_in": "r²SCAN", "starting_structure": "a calculated one, made by putting other elements into a structure from the Materials Project or the Crystallography Open Database and relaxing it with the learned potential PET-OMat", "slab": {"atoms": 55, "thickness_A": 22.4, "surface_cell": {"a": 5.29, "b": 6.4, "gamma": 114.4}}}, "values": {"surface_energy_J_per_m2": 0.81, "ionisation_energy_eV": 5.82, "electron_affinity_eV": 1.23, "ionisation_energy_hse06_eV": 6.62, "electron_affinity_hse06_eV": 0.93, "gap_at_face_eV": 4.32, "filled_surface_states_above_valence_top_eV": 0.27, "tensile_surface_stress_averaged_over_directions_N_per_m": -0.8, "outer_atoms_move_out_from_slab_middle_A": {"O": -0.9}}, "ground_state": {"method": "r²SCAN", "program": "dft", "energy_above_hull_meV_per_atom": 4, "magnetic_order": "none"}, "notes_on_the_results": {"notes": ["Relaxing moves O atoms by up to 1.2 Å, so the values are of a face that has rearranged, and may no longer end as it was cut.", "Another cut of this face gives 0.76 J/m²."]}, "run_times": {"this_property": ["The learned potential PET-OMat, first guess at the structure, which DFT may not use (11 atoms): 12 s on 4 vCPUs (Intel Xeon).", "The learned potential PET-OMat, screening and relaxations of candidate slabs, 3 runs (at most 128 atoms): from 42 s (1 face) to 5.5 min (12 faces) on 16 vCPUs, summing to 9.9 min.", "r²SCAN relaxation in a fixed cell, 2 runs (cell with vacuum): 22 s (22 atoms, 16 k-points, 6 steps) and 57 s (44 atoms, 6 k-points, 7 steps) on 4 vCPUs (Intel Xeon).", "r²SCAN relaxation in a fixed cell, 6 runs (cell with vacuum): from 15 s (55 atoms, 16 k-points, 6 steps) to 40 s (66 atoms, 6 k-points, 6 steps) on 16 vCPUs, summing to 2.5 min.", "r²SCAN single point, 10 runs: from 6 s (11 atoms, 80 k-points) to 56 s (33 atoms, 16 k-points, cell with vacuum) on 4 vCPUs, summing to 5.0 min.", "r²SCAN single point, 5 runs (cell with vacuum): from 7 s (44 atoms, 6 k-points) to 37 s (55 atoms, 16 k-points) on 16 vCPUs, summing to 96 s.", "r²SCAN single point with band energies, 4 runs (cell with vacuum): from 22 s to 2.3 min (both of those: 55 atoms, 16 k-points, bands at 26 k-points) on 16 vCPUs, summing to 3.7 min.", "r²SCAN single point with band energies, 2 runs (11 atoms, bands at 1 k-point): 7 s (36 k-points) and 9 s (60 k-points) on 4 vCPUs (Intel Xeon).", "HSE06 single point with band energies (11 atoms, 36 k-points, bands at 2 k-points): 4 s on 16 vCPUs (AMD EPYC).", "HSE06 single point, 4 runs (cell with vacuum): from 9 s (22 atoms, 9 k-points) to 1.8 min (44 atoms, 6 k-points) on 16 vCPUs, summing to 3.2 min.", "Together these used 6.0 vCPU-hours.", "These runs were for 4 cuts of its faces together."]}}